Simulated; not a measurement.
{"material": "amorphous Ta₆₄Si₁₉Te₁₇ oxide", "family": "optical oxide films and glasses", "design": {"base": "Ta", "second": "Si", "second_percent": 19, "third": "Te", "third_percent": 17, "fourth": null, "fourth_percent": 0}, "nominal_atomic_percent": {"O": 69.88, "Si": 5.72, "Ta": 19.28, "Te": 5.12}, "method": "One cell of this glass, which learned potentials quenched from the melt and DFT then relaxed. One cell's values scatter about the glass's. Springs kept the hot anions from pairing. So fast a quench leaves more disorder than a real glass has, and the composition may really crystallise or unmix. VASP then calculated the cells in r²SCAN+rVV10 at one k-point, without spin. A cell counts as relaxed if no force is over 0.15 eV/Å. A learned potential proposes how the ions follow a strain or a field, and directions in which it slides are pinned. That can leave one cell's modulus a fifth too high. The moduli are Voigt's averages, an upper bound. Neighbours are counted within 1.32 times the cation's usual distance to its three nearest anions, and their means are over the cations. The mean bond length averages each kind of bond's median. The formation energy is from the elements' crystals and molecules, whose runs had their own cutoff and k-meshes, with no correction. The electrons' responses are plain r²SCAN's. The spectrum is of independent electrons on a finer mesh, with the empty bands raised by HSE06's shift. Tauc's line is fitted where α is 30,000 to 200,000 per cm, and no gap is given where it ends well below the cells' lowest transitions. The index is at 633 nm, from ε∞ in a finite field, with that spectrum's dispersion.", "check_against_measurements": {"summary": "Against measurements on dense films and bulk glasses of oxides and oxynitrides, this method's mean error, and its root-mean-square error in a change, were: density 1% low and 5% (45 cases); Young's modulus 18% low and 21% (29 cases); index 1% high and 3% (34 cases); dielectric constant κ 3% low and 37% (76 cases); Tauc gap 13% low and 23% (31 cases, and 1 with no value). Over amorphous materials of all sorts, they were 1% high and 2% for 50 bond lengths, and 1% high and 13% for 53 coordination numbers. No formation energy or thermal conductivity was compared.", "properties": {"density": {"bar": "met", "least_change_taken_as_resolved": "12%"}, "Young's modulus": {"bar": "missed, with an error in a change of 21% (23% among films), against a bar of 11% and 64% for predicting no change", "least_change_taken_as_resolved": "26%"}, "refractive index": {"bar": "missed, with an error in a change of 4.1% among films, against a bar of 3.5% and 19% for predicting no change", "least_change_taken_as_resolved": "7%"}, "dielectric constant κ": {"bar": "missed, with an error in a change of 37% (45% among films), against a bar of 15% and 90% for predicting no change", "least_change_taken_as_resolved": "57%"}, "Tauc gap": {"bar": "missed, with an error in a change of 23%, against a bar of 9% and 39% for predicting no change", "least_change_taken_as_resolved": "26%"}, "mean bond length": {"bar": "missed, with an error in a change of 2.7% among films, against a bar of 2% and 22% for predicting no change", "least_change_taken_as_resolved": "4%"}, "mean coordination number": {"bar": "missed, with an error in a change of 13% (15% among films), against a bar of 10% and 69% for predicting no change", "least_change_taken_as_resolved": "17%"}}}, "atoms_in_the_cell": {"O": 67, "Si": 5, "Ta": 18, "Te": 6}, "density_g_per_cm3": 6.308, "youngs_modulus_gpa": 66.234, "mean_coordination": 5.069, "mean_bond_length_angstrom": 1.914, "formation_energy_ev_per_atom": -2.635, "static_dielectric_constant": 15.893, "refractive_index": 2.014, "tauc_gap_ev": 4.217, "bulk_modulus_gpa": 42.197, "shear_modulus_gpa": 26.742, "electronic_dielectric_constant": 3.888, "hse06_gap_between_levels_at_gamma_ev": 4.054, "failures": [], "structure_from_the_learned_potential": {"cubic_cell_side_angstrom": 11.285, "positions_angstrom": {"O": [[1.552, 2.874, 6.978], [3.343, 6.944, 9.026], [8.146, 8.693, 7.912], [3.101, 2.455, 1.518], [2.789, 8.311, 1.425], [3.434, 3.229, 8.854], [4.447, 10.115, 0.492], [5.513, 7.318, 7.296], [5.456, 4.91, 9.752], [10.373, 0.271, 9.54], [1.423, 4.509, 2.202], [6.903, 7.311, 10.107], [2.766, 10.399, 9.388], [1.46, 4.633, 9.15], [8.807, 9.119, 10.433], [8.305, 11.25, 8.362], [7.564, 2.487, 7.511], [9.89, 3.762, 5.622], [8.362, 1.207, 5.441], [9.514, 6.661, 10.584], [7.369, 2.931, 10.975], [3.613, 6.822, 5.204], [2.876, 9.368, 4.443], [1.715, 0.325, 0.151], [10.655, 4.284, 0.034], [10.782, 6.615, 6.38], [10.375, 6.559, 2.209], [3.659, 5.322, 7.166], [10.936, 1.532, 4.612], [9.845, 3.758, 2.854], [1.165, 1.973, 9.448], [4.646, 1.065, 10.904], [10.289, 1.625, 7.214], [5.302, 4.061, 1.542], [9.203, 8.94, 1.64], [0.236, 9.53, 9.847], [1.111, 0.071, 7.586], [6.094, 1.034, 4.209], [5.195, 3.148, 6.068], [3.966, 9.34, 7.19], [2.904, 11.244, 2.692], [10.616, 9.093, 7.444], [1.718, 7.895, 6.864], [5.537, 10.209, 9.289], [0.588, 10.069, 3.473], [10.147, 4.714, 8.36], [5.871, 5.569, 4.725], [7.409, 10.136, 3.371], [7.496, 7.47, 2.509], [7.548, 3.443, 4.491], [8.525, 6.011, 4.979], [3.254, 4.947, 0.029], [0.309, 8.869, 1.035], [3.701, 6.133, 2.522], [6.666, 9.058, 0.657], [3.477, 4.024, 3.997], [5.796, 0.309, 6.844], [1.218, 7.445, 3.475], [7.908, 5.742, 7.585], [7.577, 5.723, 0.672], [8.38, 1.267, 2.821], [9.517, 8.61, 4.028], [1.937, 0.485, 5.107], [6.024, 0.452, 1.723], [4.833, 8.506, 2.867], [0.265, 7.073, 8.821], [0.882, 6.425, 11.281]], "Si": [[2.046, 10.664, 3.942], [8.254, 8.826, 3.005], [0.193, 7.743, 7.348], [1.828, 3.129, 8.587], [6.991, 0.399, 3.028]], "Ta": [[11.024, 8.469, 2.819], [1.073, 0.005, 9.559], [4.381, 4.69, 5.471], [6.435, 4.372, 0.052], [10.932, 4.843, 1.801], [3.376, 4.351, 1.974], [7.081, 7.275, 8.266], [0.659, 1.349, 6.284], [9.497, 5.262, 6.564], [3.551, 7.473, 7.161], [9.561, 9.827, 8.926], [6.557, 1.706, 5.971], [3.119, 7.698, 3.558], [3.293, 0.696, 1.003], [10.904, 5.593, 9.871], [8.176, 7.636, 0.376], [3.571, 5.052, 9.481], [9.263, 2.292, 4.207]], "Te": [[6.136, 11.076, 11.104], [7.45, 5.195, 3.695], [4.81, 8.263, 1.007], [1.508, 8.212, 11.047], [4.237, 10.963, 8.142], [8.98, 1.755, 8.597]]}}, "structure_relaxed_by_dft": {"cubic_cell_side_angstrom": 11.128, "positions_angstrom": {"O": [[1.565, 2.896, 6.877], [3.311, 6.936, 8.932], [8.035, 8.471, 7.945], [3.087, 2.406, 1.444], [2.71, 8.089, 1.411], [3.492, 3.186, 8.75], [4.383, 9.861, 0.388], [5.48, 7.152, 7.28], [5.515, 4.937, 9.548], [10.266, 0.303, 9.462], [1.389, 4.533, 2.133], [6.814, 7.183, 10.171], [2.76, 10.143, 9.18], [1.511, 4.588, 9.055], [8.801, 8.923, 10.4], [8.184, 11.127, 8.354], [7.518, 2.498, 7.439], [9.84, 3.683, 5.42], [8.251, 1.174, 5.305], [9.311, 6.439, 10.261], [7.219, 2.776, 10.778], [3.507, 6.71, 5.151], [2.74, 9.187, 4.46], [1.805, 0.205, 0.159], [10.517, 4.122, 11.098], [10.673, 6.536, 6.214], [9.912, 6.611, 1.882], [3.563, 5.279, 7.128], [10.771, 1.45, 4.467], [9.714, 3.766, 2.713], [1.22, 1.95, 9.365], [4.609, 0.977, 10.585], [10.132, 1.634, 7.143], [5.29, 3.967, 1.591], [8.991, 8.983, 1.731], [0.222, 9.379, 9.645], [1.117, 0.103, 7.456], [5.863, 1.152, 4.163], [5.122, 3.149, 6.075], [4.047, 9.272, 6.996], [2.93, 11.03, 2.673], [10.417, 9.013, 7.266], [1.709, 7.908, 6.779], [5.537, 9.993, 9.136], [0.54, 10.007, 3.445], [10.096, 4.515, 8.127], [5.754, 5.517, 4.665], [7.115, 10.054, 3.4], [7.302, 7.379, 2.534], [7.449, 3.417, 4.452], [8.392, 5.95, 4.859], [3.319, 4.936, 0.05], [0.241, 8.791, 1.003], [3.746, 6.036, 2.561], [6.619, 8.966, 0.739], [3.376, 3.896, 3.964], [5.785, 0.304, 6.787], [1.046, 7.296, 3.36], [7.851, 5.563, 7.495], [7.606, 5.491, 0.748], [8.108, 1.283, 2.682], [9.279, 8.524, 4.07], [1.977, 0.559, 5.037], [5.695, 0.457, 1.681], [4.679, 8.48, 2.873], [0.254, 6.966, 8.658], [0.777, 6.285, 0.062]], "Si": [[2.033, 10.539, 3.922], [8.005, 8.773, 3.059], [0.182, 7.678, 7.203], [1.888, 3.089, 8.483], [6.705, 0.461, 2.981]], "Ta": [[10.756, 8.466, 2.801], [1.114, 11.114, 9.431], [4.265, 4.642, 5.421], [6.375, 4.268, 0.056], [10.754, 4.898, 1.644], [3.337, 4.269, 1.97], [7.004, 7.027, 8.308], [0.637, 1.388, 6.174], [9.395, 5.167, 6.377], [3.529, 7.438, 7.058], [9.446, 9.676, 8.837], [6.499, 1.736, 5.918], [2.977, 7.574, 3.475], [3.394, 0.635, 1.004], [10.774, 5.428, 9.63], [8.219, 7.452, 0.473], [3.614, 5.041, 9.322], [9.131, 2.258, 4.036]], "Te": [[6.093, 10.861, 10.88], [7.287, 5.137, 3.599], [4.853, 8.101, 1.049], [1.481, 8.052, 10.953], [4.233, 10.841, 8.031], [8.898, 1.777, 8.579]]}}, "run_times": ["melt and quench on the learned potential PET-MAD-S 1.6 (with VASP's single points, to correct its pressure), 6 runs (96 to 103 atoms): 4,398 to 14,898 s each on 4 vCPUs (AMD EPYC, Intel Xeon).", "r²SCAN+rVV10 relaxation in VASP, 6 runs (96 to 103 atoms): 703 to 2,202 s each on 16 vCPUs (AMD EPYC, Intel Xeon).", "r²SCAN response to a field in VASP, 4 runs (96 to 103 atoms): 2,339 to 4,453 s each on 16 vCPUs (AMD EPYC, Intel Xeon).", "r²SCAN+rVV10 force constants in VASP, 4 runs (96 to 103 atoms): 499 to 1,254 s each on 16 vCPUs (AMD EPYC, Intel Xeon).", "r²SCAN+rVV10 elastic constants in VASP, 6 runs (96 to 103 atoms): 797 to 2,314 s each on 16 vCPUs (AMD EPYC, Intel Xeon).", "HSE06 levels in VASP, 4 runs (96 to 103 atoms): 250 to 337 s each on 16 vCPUs (AMD EPYC, Intel Xeon).", "r²SCAN optical spectrum in VASP, 4 runs (96 to 103 atoms): 526 to 862 s each on 16 vCPUs (AMD EPYC, Intel Xeon)."]}